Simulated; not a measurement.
{"formula": "In3AlAs4", "space_group": "P-43m", "property": "a dopant's or impurity's charge states, levels and formation energy", "of": {"defect": "Ru on In's site"}, "series": ["Guests on In's site in In3AlAs4 (P-43m)", "Ru on In's site in different crystals"], "results": {"r²SCAN+rVV10": {"method": {"name": "r²SCAN+rVV10 supercell at one k-point, searched from several starting structures in PBEsol, corrected for its size, and set against HSE06's band edges, with the energies of the states that are stable or nearly so from a larger supercell of 96 atoms at four k-points", "program": "VASP 6.6.1 for the supercells and the alignment of the band edges, and our DFT code for the host's permittivities, gap in HSE06 and competing phases, with our own scripts for the search, the relaxations and the size correction", "known_error": "As it's run here, against 33 measured levels of 4d and 5d metals on a site (21 in Si or Ge), this method was 0.18 eV off on average, or 14% of the gap (35% at worst), and mostly too high, where guessing mid-gap is 26% off. Any that it didn't find in the gap (5) count as at its edge. That passed our mark. The tests of the method as it's run here weren't blind: the calculation, and our rules for which values count, were refined after results on those cases had been seen, though nothing was fitted to them. Formation energies were checked only for 8 interstitial 3d metals in Si, and were 0.43 eV (16%) from measured ones on average, and mostly too low.", "formation_energies": "They are VASP's, all raised by 0.03 eV, which is our DFT code's difference from it on single points at a charge of +1, each with its own elements. That is because VASP's PAW files here are lighter."}, "values": {"host_band_gap_in_HSE06_eV": 1.04, "stable_charges": [1, 0], "further_charges_may_be_stable": true, "transition_levels": [{"charges": "+1/0", "rests_on": "the carrier's orbital in the distorted cell without it, which avoids self-interaction", "above_valence_band_eV": 0.71, "below_conduction_band_eV": 0.33, "kind": "electron localised at the defect"}], "formation_energy_with_fermi_level_at_valence_band_top_eV": {"+2": 2.21, "+1": 1.97, "0": 2.68, "-1": 3.75, "-2": 5.32}, "formation_energy_with_fermi_level_in_mid_gap_eV": 2.49, "growth_for_these_energies": {"favours_the_defect": "most", "chemical_potentials_from_elements_at_0_K_eV": {"Ru": -0.63, "In": -0.34}, "in_equilibrium_with": ["the phases into which the crystal would decompose, in its place", "solid InAs from the Materials Project", "solid RuAs₂ from the Materials Project", "solid AlAs from the Materials Project", "solid Ru₂Al₃ from the Materials Project"]}, "unpaired_electrons": {"+1": 0, "0": 1}, "capture_of_a_carrier": {"charge_before": 0, "captures": "hole", "zero_phonon_line_eV": 0.71, "relaxation_energy_eV": 0.15, "mean_phonon_energy_meV": 20, "huang_rhys_factor": 7.5, "classical_barrier_to_nonradiative_capture_eV": 0.51, "emission_peak_if_radiative_eV": 0.56, "emission_width_at_300_K_eV": 0.21}}, "bader_charges": {"method": "Bader's partition of r²SCAN+rVV10's density in our DFT code, on VASP's structures and spins, in units of e. They are usually much smaller than formal charges.", "by_the_cell's_charge": {"+1": {"guest": 0.16, "atom_that_it_replaces": 0.84, "nearest_neighbours": [{"element": "As", "count": 4, "mean_charge": -0.85, "in_the_perfect_crystal": -1.15}]}}}, "second_code": {"method": "Our DFT code repeated the stable states in r²SCAN+rVV10 as single points on VASP's structures and spins, with its own PAW files and its own energies of the elements. It then searched each for a lower electronic state, with the spin free and the atoms held. The structures, the band edges, any change in a larger supercell and any hydrogen-like estimate are taken from the first calculation, so those aren't checked. For a localised carrier only the closed shell at its structure was repeated, since its energy is taken from that.", "levels_above_valence_band": {"(+1/0)": {"VASP_eV": 0.71, "dft_eV": 0.71, "difference_as_percent_of_the_gap": 0.4}}, "formation_energy_from_the_elements_in_mid_gap": {"VASP_eV": 2.17, "dft_eV": 2.19, "difference_as_percent": 1.3}, "search_by_charge": {"+1": "It found no state more than 0.05 eV lower."}}}, "HSE06": {"method": {"name": "HSE06 supercell at one k-point, with the atoms relaxed from where r²SCAN+rVV10 left them after a search in PBEsol, and corrected for its size, with r²SCAN+rVV10's changes of energy in a larger supercell of 96 atoms at four k-points", "program": "Our DFT code, after the semilocal runs in VASP 6.6.1, with our own scripts for the search, the relaxations and the size correction", "known_error": "As it's run here, against 33 measured levels of 4d and 5d metals on a site (21 in Si or Ge), this method was 0.12 eV off on average, or 10% of the gap (32% at worst), and mostly too high, where guessing mid-gap is 26% off. Any that it didn't find in the gap (6) count as at its edge. That passed our mark. The tests of the method as it's run here weren't blind: the calculation, and our rules for which values count, were refined after results on those cases had been seen, though nothing was fitted to them."}, "values": {"host_band_gap_eV": 1.04, "stable_charges": [1, 0, -1], "further_charges_may_be_stable": true, "transition_levels": [{"charges": "+1/0", "above_valence_band_eV": 0.59, "below_conduction_band_eV": 0.45}, {"charges": "0/-1", "above_valence_band_eV": 1.01, "below_conduction_band_eV": 0.03}], "capture_of_a_carrier": {"charge_before": 0, "captures": "hole", "zero_phonon_line_eV": 0.59, "relaxation_energy_eV": 0.23, "mean_phonon_energy_meV": 23, "huang_rhys_factor": 10.0, "classical_barrier_to_nonradiative_capture_eV": 0.14, "emission_peak_if_radiative_eV": 0.36, "emission_width_at_300_K_eV": 0.26}}}, "DD-RSH-CAM": {"method": {"name": "DD-RSH-CAM supercell at one k-point, with the atoms relaxed from where r²SCAN+rVV10 left them after a search in PBEsol, and corrected for its size, with r²SCAN+rVV10's changes of energy in a larger supercell of 96 atoms at four k-points", "program": "Our DFT code, after the semilocal runs in VASP 6.6.1, with our own scripts for the search, the relaxations and the size correction", "known_error": "As it's run here, against 31 measured levels of 4d and 5d metals on a site (21 in Si or Ge), this method was 0.17 eV off on average, or 13% of the gap (32% at worst), and mostly too high, where guessing mid-gap is 25% off. Any that it didn't find in the gap (6) count as at its edge. That passed our mark. It gave no value for 2 more. The tests of the method as it's run here weren't blind: the calculation, and our rules for which values count, were refined after results on those cases had been seen, though nothing was fitted to them."}, "values": {"host_band_gap_eV": 1.15, "stable_charges": [1, 0, -1], "further_charges_may_be_stable": true, "transition_levels": [{"charges": "+1/0", "above_valence_band_eV": 0.54, "below_conduction_band_eV": 0.61}, {"charges": "0/-1", "above_valence_band_eV": 0.92, "below_conduction_band_eV": 0.23}], "capture_of_a_carrier": {"charge_before": 0, "captures": "hole", "zero_phonon_line_eV": 0.54, "relaxation_energy_eV": 0.25, "mean_phonon_energy_meV": 23, "huang_rhys_factor": 10.8, "classical_barrier_to_nonradiative_capture_eV": 0.09, "emission_peak_if_radiative_eV": 0.29, "emission_width_at_300_K_eV": 0.28}}}}, "agreement": "The functionals r²SCAN+rVV10, HSE06 and DD-RSH-CAM agree that this defect can turn positive (a donor level), but not on whether it can also turn negative (an acceptor level): in r²SCAN+rVV10 it is stable at a charge of +1 and 0; in HSE06 and DD-RSH-CAM at +1, 0 and −1. A level counts here however deep it is, and needn't dope the crystal. Further charges may be stable in each. Of the levels that can be compared, (+1/0) differs most: r²SCAN+rVV10, HSE06 and DD-RSH-CAM put it 68%, 57% and 47% of the way up their gaps, and differ by 21% of the gap. These results aren't independent: the hybrids start from r²SCAN+rVV10's structures and spins, or from each other's, and try no other charge, and r²SCAN+rVV10 takes HSE06's band edges.", "formation_energy_from_the_elements_in_mid_gap": {"about": "The guest comes from its element at 0 K, and any atom that it replaces returns to its own, so no compound limits their chemical potentials. The Fermi level is in the middle of HSE06's gap, and each method has its own lowest charge there. The elements have r²SCAN's structures and magnetic orders in each method, but for weak moments and moves worth under 0.05 eV, and any change that r²SCAN found in a larger supercell is added in each. Unless it's noted otherwise, the r²SCAN and rev-vdW-DF2 values are VASP's, shifted by our DFT code's difference from it on single points in r²SCAN. The HSE06 value comes from the same code and supercells as its levels, with no dispersion forces. The rev-vdW-DF2 value comes from single points in VASP on r²SCAN's structures and spins, at each charge within 0.5 eV of the lowest in r²SCAN. HSE06's and rev-vdW-DF2's formation energies haven't been checked against measurements. HSE06's value rests on elemental Ru, and a hybrid is poorly suited to a metal with partly filled d bands.", "r²SCAN+rVV10": {"program": "VASP, shifted towards our DFT code", "charge": 1, "energy_eV": 2.19}, "HSE06": {"program": "our DFT code", "charge": 1, "energy_eV": 1.85, "by_charge_with_fermi_level_at_valence_band_top_eV": {"+1": 1.33, "0": 1.92, "−1": 2.93}}, "rev-vdW-DF2": {"program": "VASP, shifted towards our DFT code", "charge": 1, "energy_eV": 1.83}, "agreement": {"on_the_sign": "they agree", "spread_eV": 0.36, "spread_as_percent_of_the_mean_size": 18}}, "explaining_quantities": {"about": "These are for the first supercell, and the charges that came out stable, except those whose energy is only an estimate. Each functional relaxes from the last one's structure, and stops once it's predicted to gain under 8 meV more (16 in r²SCAN, after its first step), so distances may be a few hundredths of an Å off its own minimum, or still the last one's. One k-point can split bonds that should be equal, by as much as 6% for a soft centre in a narrow gap, and so a splitting of that size doesn't show a real distortion. A guest's move off its site may be false too. Orbitals are Kohn–Sham ones at the supercell's one k-point, which misses the band edges, and count from that functional's own valence-band top with no correction for the cell's charge, so they aren't transition levels. The nearest atoms needn't all be bonded.", "host_band_edges_on_r²SCAN+rVV10's_structure_with_the_mean_potentials_aligned": {"r²SCAN+rVV10": {"valence_band_top_eV": 0.0, "conduction_band_bottom_eV": 0.74}, "HSE06": {"valence_band_top_eV": -0.17, "conduction_band_bottom_eV": 0.87}}, "host_static_permittivity_in_r²SCAN_principal_values": [13.6, 13.6, 13.6], "r²SCAN+rVV10": {"moments_and_shares": "within VASP's atomic spheres", "nearest_atoms_of_the_replaced_atom_Å": {"As": [2.62, 2.62, 2.62, 2.63]}, "by_charge": {"+1": {"nearest_atoms_Å": {"As": [2.38, 2.38, 2.39, 2.4]}, "guest_off_its_site_Å": 0.02, "largest_move_of_a_host_atom_Å": 0.25, "the_cell's_moment_μB": 0, "highest_filled_orbital": {"eV": -0.18, "percent_on_the_guest": 40}, "lowest_empty_orbital": {"eV": 0.75, "percent_on_the_guest": 53}}, "0": {"nearest_atoms_Å": {"As": [2.4, 2.4, 2.4, 2.4]}, "guest_off_its_site_Å": 0.07, "largest_move_of_a_host_atom_Å": 0.29, "percent_of_the_trapped_carrier_on_the_guest": 54}}}, "HSE06": {"moments_and_shares": "Hirshfeld's and Voronoi's, in our DFT code", "nearest_atoms_of_the_replaced_atom_Å": {"As": [2.62, 2.62, 2.62, 2.63]}, "by_charge": {"+1": {"no_atom_moved_in_this_functional": true, "nearest_atoms_Å": {"As": [2.38, 2.38, 2.39, 2.4]}, "guest_off_its_site_Å": 0.02, "largest_move_of_a_host_atom_Å": 0.25, "the_cell's_moment_μB": 0, "highest_filled_orbital": {"eV": -0.35, "percent_on_the_guest": 17}, "lowest_empty_orbital": {"eV": 1.13, "percent_on_the_guest": 36}}, "0": {"nearest_atoms_Å": {"As": [2.41, 2.41, 2.41, 2.42]}, "guest_off_its_site_Å": 0.12, "largest_move_of_a_host_atom_Å": 0.29, "the_cell's_moment_μB": 1, "moment_on_the_guest_μB": 0.65, "highest_filled_orbital": {"eV": 0.25, "percent_on_the_guest": 28}, "lowest_empty_orbital": {"eV": 1.38, "percent_on_the_guest": 37}}, "-1": {"nearest_atoms_Å": {"As": [2.44, 2.44, 2.45, 2.45]}, "guest_off_its_site_Å": 0.01, "largest_move_of_a_host_atom_Å": 0.24, "the_cell's_moment_μB": 2, "moment_on_the_guest_μB": 1.38, "highest_filled_orbital": {"eV": 0.47, "percent_on_the_guest": 31}, "lowest_empty_orbital": {"eV": 1.59, "percent_on_the_guest": 32}}}}, "DD-RSH-CAM": {"moments_and_shares": "Hirshfeld's and Voronoi's, in our DFT code", "nearest_atoms_of_the_replaced_atom_Å": {"As": [2.62, 2.62, 2.62, 2.63]}, "by_charge": {"+1": {"nearest_atoms_Å": {"As": [2.37, 2.38, 2.38, 2.39]}, "guest_off_its_site_Å": 0.02, "largest_move_of_a_host_atom_Å": 0.26, "the_cell's_moment_μB": 0, "highest_filled_orbital": {"eV": -0.41, "percent_on_the_guest": 12}, "lowest_empty_orbital": {"eV": 1.23, "percent_on_the_guest": 35}}, "0": {"nearest_atoms_Å": {"As": [2.4, 2.41, 2.41, 2.43]}, "guest_off_its_site_Å": 0.12, "largest_move_of_a_host_atom_Å": 0.3, "the_cell's_moment_μB": 1, "moment_on_the_guest_μB": 0.78, "highest_filled_orbital": {"eV": 0.13, "percent_on_the_guest": 22}, "lowest_empty_orbital": {"eV": 1.41, "percent_on_the_guest": 36}}, "-1": {"nearest_atoms_Å": {"As": [2.44, 2.44, 2.45, 2.46]}, "guest_off_its_site_Å": 0.01, "largest_move_of_a_host_atom_Å": 0.24, "the_cell's_moment_μB": 2, "moment_on_the_guest_μB": 1.54, "highest_filled_orbital": {"eV": 0.33, "percent_on_the_guest": 25}, "lowest_empty_orbital": {"eV": 1.63, "percent_on_the_guest": 30}}}}}, "structure": {"host": {"relaxed_in": "r²SCAN+rVV10", "relaxed_by": "our DFT code", "cell": {"a": 5.973}, "sites": [["In", "3c", 0, 0.5, 0.5], ["Al", "1a", 0, 0, 0], ["As", "4e", 0.2392, 0.2392, 0.2392]], "starting_structure": "an ordered model of a disordered alloy, made by putting other elements into a structure from the Materials Project or the Crystallography Open Database and relaxing it with the learned potential PET-OMat"}, "defect_in_r²SCAN+rVV10": {"supercell_vectors_Å": [[-5.973, -5.973, 5.973], [-5.973, 5.973, 5.973], [-5.973, 0.0, -11.945]], "the_16_nearest_atoms_from_the_guest_by_charge_Å": {"+1": [["As", 1.3, 1.41, 1.41], ["As", -1.29, 1.41, -1.42], ["As", 1.31, -1.41, -1.42], ["As", -1.31, -1.42, 1.42], ["Al", 0.06, -2.94, 2.94], ["Al", -0.04, -2.94, -2.95], ["Al", -0.04, 2.95, 2.95], ["In", -2.95, -2.96, -0.03], ["In", -2.96, 2.95, 0.03], ["Al", 0.05, 2.95, -2.96], ["In", 2.96, -2.95, 0.02], ["In", 2.98, 2.95, -0.04], ["In", 2.98, -0.04, 2.94], ["In", -2.97, -0.03, -2.97], ["In", -2.96, 0.02, 2.98], ["In", 2.97, 0.03, -2.99]], "0": [["As", -1.3, 1.41, -1.43], ["As", 1.19, 1.46, 1.48], ["As", -1.36, -1.32, 1.48], ["As", 1.26, -1.35, -1.54], ["In", 2.85, -2.85, 0.0], ["In", -2.95, -2.85, -0.01], ["In", 2.87, 2.95, 0.01], ["Al", -0.04, -2.87, 2.97], ["In", 2.9, 0.04, 2.97], ["In", -2.97, 2.94, -0.01], ["Al", -0.06, -2.9, -3.01], ["Al", -0.01, 2.98, -2.96], ["In", -3.0, 0.04, -2.97], ["In", 2.94, 0.05, -3.04], ["Al", -0.09, 3.0, 2.99], ["In", -3.03, 0.04, 3.02]]}}}, "notes": {"on all the methods": ["Charges from +3 to −3 were calculated, in a supercell of 48 atoms whose images lie 10.3 Å apart. There, at one mean-value k-point, away from Γ, VASP relaxed 48 defect structures with PBEsol, and then, with r²SCAN+rVV10, the best at each charge that the defect held. A relaxation stops, often at its first step in the second functional, once it is predicted to gain under 4 meV more in the first or 8 meV in the second (16 after its first step), and that gain is counted. One that runs out of steps may have up to 50 meV left. The size correction (after Kumagai and Oba) uses a static permittivity of 13.6. Of the structures in PBEsol, 16 began from random distortions, at charges of +2, +1, 0 and −1. Where PBEsol left other forms near the best there, the lowest few were relaxed in r²SCAN+rVV10 too. That stage found no clearly lower state that is counted.", "Only the nearest neighbours are listed, so longer bonds may be left out.", "Every value leaves out spin–orbit coupling, which in r²SCAN+rVV10 narrows the host's gap by 0.10 eV (14%).", "The host was relaxed with its symmetry kept. On a coarser k-mesh that both codes took, VASP's gap with the supercell's PAW files differs from our DFT code's in HSE06 by −0.013 eV (−1.3%), and in DD-RSH-CAM by −0.074 eV (−6.4%). The conduction-band bottom is set by our DFT code's gap, so depths below it from VASP's cells would change by as much against VASP's own.", "DD-RSH-CAM's share of exact exchange comes from the electronic permittivity in r²SCAN, and wasn't made self-consistent. Fitted to the screening in the random-phase approximation on r²SCAN's bands, its inverse range is 1.17 Å⁻¹.", "The search can still miss a lower structure. In 91 settled defects of a random sample, twelve further random starting structures at each charge that they held lowered the least energy at some Fermi level by over 0.1 eV in 11, in r²SCAN's first supercell. The median of those falls was 0.4 eV (17% of the gap), and the largest 1.9 eV. Counting unstable charges too, 27 of 424 states fell by over 0.1 eV. This record's values include no such further random structures.", "To scale any error here, 0.1 eV is 9.6% of this crystal's gap in HSE06. The tests and other runs of ours that the methods' notes cite mostly used earlier builds of the programs."], "on r²SCAN+rVV10": ["Aligned by the mean electrostatic potential, HSE06's valence-band top lies 0.17 eV below r²SCAN+rVV10's, and its conduction-band bottom 0.13 eV above r²SCAN+rVV10's, whose gap is 0.74 eV with the supercell's settings. Unless it is said below, a deep level stays put while those edges move, so its depth changes by that edge's shift.", "With r²SCAN+rVV10, VASP also relaxed the states that are stable or nearly so in a larger supercell, of 96 atoms whose images lie 14.6 Å apart, and corrected them likewise. That changed their energies by −0.24 eV at +1, −0.20 eV at 0, −0.23 eV at 0 with the electron trapped and −0.22 eV at −1. In that cell they and the perfect crystal were last relaxed with four k-points in place of one, which by itself changed their energies by up to 0.07 eV, except that a state with a trapped or a widely spread carrier kept one, and takes that change from a state without it. One more state was run in that cell, but at a charge of +2, a carrier that was held in the first cell didn't stay localised there by our test, which can be too strict, so its energy is less sure. The results include those changes, while the structures and the relaxation that follows a capture are the first cell's. Any other charge takes the change of the nearest one that was repeated without a trapped carrier. Counting from the valence-band top, the first cell alone gave (+1/0) at 0.68 eV. A still larger cell might move the formation energy by up to as much again, either way.", "At the level (+1/0) the electron is localised on a single Ru (one with 4 As neighbours). Its energy is taken from the orbital that it fills, in the distorted cell with that orbital empty, since r²SCAN would spread it out, and moves with the conduction-band bottom from r²SCAN to HSE06. It isn't known whether the defect can turn negative, since no starting structure put a second electron into the first one's distortion.", "At a charge of +1, it has 4 As at 2.39 Å, where In had 4 As at 2.63 Å. At a charge of 0 the defect has the localised electron. 54% of its orbital is on one Ru, with 6% on one As nearby. The Ru's 4 bonds to As, of 2.39 Å, lengthen by 0.01 Å.", "These energies put the crystal 8 meV per atom above its competing phases of other formulas, which is within the functional's error, so it is taken as level with them, which narrows the chemical potentials' range or fixes them.", "At a charge of 0 the defect can capture a hole from the valence-band top, which frees 0.71 eV. The atoms then move, by 3.2 amu^½ Å in mass-weighted distance, and give 0.15 eV to phonons, so the emission peaks at 0.56 eV. Of that relaxation, 0.04 eV is the correction for the cell's size, mostly for the ions' polarisation beyond it. The motion and its forces are only those within the cell. By the forces that set off that motion, the phonons' mean energy is 20 meV, and so the Huang–Rhys factor is 7.5. That makes the band 0.13 eV wide at half its height in the cold, and 0.21 eV at 300 K. The two states' parabolas cross 0.51 eV up, which is the classical barrier to capture without light. Any error in HSE06's gap passes into these energies. Stiff modes rule the phonons' mean energy, so the Huang–Rhys factor is a lower bound. This isn't the light of a transition within Ru's own d or f shells, which wasn't calculated. In our tests of an earlier version of this method in GaN, emission peaks were 0.15 to 0.9 eV too low, or 4 to 26% of its gap. This capture's relaxation rests on one k-point in the first supercell, and has no usable check on more. ", "Where Ru has a partly filled d or f shell, its levels are less sure, since r²SCAN misplaces such a shell.", "These numbers aren't settled, and are only for information. With the Fermi level at the valence-band top, the formation energy came out at 2.79 eV at a charge of +3.", "With the Fermi level at the valence-band top, the formation energy is 7.59 eV at a charge of −3. By these runs that charge is never stable, and in a larger cell the defect may not keep it.", "The chemical potentials rest on energies at 0 K in r²SCAN+rVV10, by our DFT code, of the elements, the host and any competing phases, each relaxed within its symmetry and searched for lower magnetic states in small cells. Those phases were picked from lists of known and predicted crystals by earlier calculations and learned potentials' estimates, so one may have been missed. Unmeasured cells that seem to be only the host with a little of the guest weren't counted."], "on HSE06": ["Our DFT code then relaxed the perfect cell and nine of the defect's structures in HSE06, on the same lattice but without dispersion forces. The perfect cell's atoms hardly moved. The valence-band top and the gap of 1.04 eV are HSE06's by our DFT code for the crystal's own cell, whose atoms were relaxed likewise, but on a k-mesh and with its symmetry kept. That hardly changed the gap.", "At each structure's end our DFT code searched for a lower electronic state, with the net spin free. The atoms were held in that search, so it can miss a state that is lower only once they have moved. For the states that count it found none more than 0.03 eV lower.", "With r²SCAN+rVV10, VASP also relaxed the states that are stable or nearly so in a larger supercell, of 96 atoms whose images lie 14.6 Å apart, and corrected them likewise. That changed their energies by −0.24 eV at +1, −0.23 eV at 0 and −0.22 eV at −1. In that cell they and the perfect crystal were last relaxed with four k-points in place of one, which by itself changed their energies by up to 0.07 eV, except that a state with a trapped or a widely spread carrier kept one, and takes that change from a state without it. One more state was run in that cell, but at a charge of +2, a carrier that was held in the first cell didn't stay localised there by our test, which can be too strict, so its energy is less sure. HSE06 wasn't run in that cell, and its energies at those charges are given the same changes. Any other charge takes the change of the nearest one that was repeated without a trapped carrier. Where its own electron is spread and not trapped, that state takes the change of the one without it.", "As the Fermi level rises through the gap, the defect's charge goes from +1 to 0, then −1. (+1/0) lies 0.59 eV above the valence-band top and 0.45 eV below the conduction-band bottom. (0/−1) lies 1.01 eV above the valence-band top and 0.03 eV below the conduction-band bottom.", "Counting from the valence-band top, the study from r²SCAN+rVV10's energies, in the same gap, has (+1/0) at 0.71 eV. That study's energy at a charge of 0 isn't plain r²SCAN's, whose self-interaction tends to spread a carrier. The trapped electron's energy is taken from its orbital, as calculated in the same structure without that carrier.", "At a charge of −1, with two unpaired electrons and 69% of the atoms' spin on one Ru, it has 4 As at 2.44 Å, where In had 4 As at 2.63 Å. At a charge of 0, with one unpaired electron and 64% of the atoms' spin on one Ru, it has 4 As at 2.41 Å, where In had 4 As at 2.63 Å. At a charge of +1, it has 4 As at 2.39 Å, where In had 4 As at 2.63 Å.", "The defect's own relaxation in HSE06 gained 0.01 eV at +3, 0.00 eV at +2, 0.00 eV at +1, 0.00 eV at 0, 0.01 eV at −1, 0.03 eV at −2 and 0.01 eV at −3. With self-interaction taken out, the study in r²SCAN traps an electron 0.33 eV from the conduction-band bottom, at a charge of 0. Methods can differ by half an eV or more on such a carrier, even on one structure.", "At a charge of 0 the defect can capture a hole from the valence-band top, which frees 0.59 eV. The atoms then move, by 3.4 amu^½ Å in mass-weighted distance, and give 0.23 eV to phonons, so the emission peaks at 0.36 eV. Of that relaxation, 0.04 eV is the correction for the cell's size, mostly for the ions' polarisation beyond it. The motion and its forces are only those within the cell. By the forces that set off that motion, the phonons' mean energy is 23 meV, and so the Huang–Rhys factor is 10. That makes the band 0.17 eV wide at half its height in the cold, and 0.26 eV at 300 K. The two states' parabolas cross 0.14 eV up, which is the classical barrier to capture without light. Any error in HSE06's gap passes into these energies. Stiff modes rule the phonons' mean energy, so the Huang–Rhys factor is a lower bound. This isn't the light of a transition within Ru's own d or f shells, which wasn't calculated. This hybrid's light, as it's calculated here, wasn't checked against measurement. This capture's relaxation rests on one k-point in the first supercell, and has no usable check on more. ", "Where Ru has a partly filled d or f shell, its levels are less sure, since its starting structures and spins come from semilocal functionals, and a hybrid too can misplace such a shell.", "No starting structure put a second electron into the first one's distortion, so a state with two may lie lower than any here, which would deepen its level or add one.", "The level (0/−1) lies so near the conduction-band bottom that the charge −1 may not be stable."], "on DD-RSH-CAM": ["Our DFT code then relaxed the perfect cell and nine of the defect's structures in DD-RSH-CAM, on the same lattice but without dispersion forces. The perfect cell's atoms hardly moved. The valence-band top and the gap of 1.15 eV are DD-RSH-CAM's by our DFT code for the crystal's own cell, whose atoms were relaxed likewise, but on a k-mesh and with its symmetry kept. That hardly changed the gap. DD-RSH-CAM's share of exact exchange falls from 100% at short range to 9% at long range, which is the inverse of the crystal's electronic permittivity, and is half way between at 0.4 Å.", "At each structure's end our DFT code searched for a lower electronic state, with the net spin free. The atoms were held in that search, so it can miss a state that is lower only once they have moved. For the states that count it found none more than 0.03 eV lower.", "With r²SCAN+rVV10, VASP also relaxed the states that are stable or nearly so in a larger supercell, of 96 atoms whose images lie 14.6 Å apart, and corrected them likewise. That changed their energies by −0.24 eV at +1, −0.23 eV at 0 and −0.22 eV at −1. In that cell they and the perfect crystal were last relaxed with four k-points in place of one, which by itself changed their energies by up to 0.07 eV, except that a state with a trapped or a widely spread carrier kept one, and takes that change from a state without it. One more state was run in that cell, but at a charge of +2, a carrier that was held in the first cell didn't stay localised there by our test, which can be too strict, so its energy is less sure. DD-RSH-CAM wasn't run in that cell, and its energies at those charges are given the same changes. Any other charge takes the change of the nearest one that was repeated without a trapped carrier. Where its own electron is spread and not trapped, that state takes the change of the one without it.", "As the Fermi level rises through the gap, the defect's charge goes from +1 to 0, then −1. (+1/0) lies 0.54 eV above the valence-band top and 0.61 eV below the conduction-band bottom. (0/−1) lies 0.92 eV above the valence-band top and 0.23 eV below the conduction-band bottom.", "Counting from the valence-band top, the study from r²SCAN+rVV10's energies, in HSE06's gap of 1.0 eV, has (+1/0) at 0.71 eV. That puts (+1/0) 0.33 eV below HSE06's conduction-band bottom. That study's energy at a charge of 0 isn't plain r²SCAN's, whose self-interaction tends to spread a carrier. The trapped electron's energy is taken from its orbital, as calculated in the same structure without that carrier.", "At a charge of −1, with two unpaired electrons and 77% of the atoms' spin on one Ru, it has 4 As at 2.45 Å, where In had 4 As at 2.63 Å. At a charge of 0, with one unpaired electron and 73% of the atoms' spin on one Ru, it has 4 As at 2.41 Å, where In had 4 As at 2.63 Å. At a charge of +1, it has 4 As at 2.38 Å, where In had 4 As at 2.63 Å.", "The defect's own relaxation in DD-RSH-CAM gained 0.01 eV at +3, 0.01 eV at +2, 0.00 eV at +1, 0.01 eV at 0, 0.03 eV at −1, 0.05 eV at −2 and 0.01 eV at −3. With self-interaction taken out, the study in r²SCAN traps an electron 0.33 eV from the conduction-band bottom, at a charge of 0. Methods can differ by half an eV or more on such a carrier, even on one structure.", "At a charge of 0 the defect can capture a hole from the valence-band top, which frees 0.54 eV. The atoms then move, by 3.6 amu^½ Å in mass-weighted distance, and give 0.25 eV to phonons, so the emission peaks at 0.29 eV. Of that relaxation, 0.04 eV is the correction for the cell's size, mostly for the ions' polarisation beyond it. The motion and its forces are only those within the cell. By the forces that set off that motion, the phonons' mean energy is 23 meV, and so the Huang–Rhys factor is 11. That makes the band 0.18 eV wide at half its height in the cold, and 0.28 eV at 300 K. The two states' parabolas cross 0.09 eV up, which is the classical barrier to capture without light. Any error in DD-RSH-CAM's gap passes into these energies. Stiff modes rule the phonons' mean energy, so the Huang–Rhys factor is a lower bound. This isn't the light of a transition within Ru's own d or f shells, which wasn't calculated. This hybrid's light, as it's calculated here, wasn't checked against measurement. This capture's relaxation rests on one k-point in the first supercell, and has no usable check on more. ", "Where Ru has a partly filled d or f shell, its levels are less sure, since its starting structures and spins come from semilocal functionals, and a hybrid too can misplace such a shell.", "No starting structure put a second electron into the first one's distortion, so a state with two may lie lower than any here, which would deepen its level or add one."]}, "run_times": ["HSE06 single point, with a search for lower states, in our DFT code, 2 runs (48 atoms): 199 to 335 s each on 8 vCPUs (AMD EPYC, Intel Xeon).", "HSE06 relaxation, with a search for lower states, in our DFT code, 10 runs (48 atoms): 180 to 2,219 s each on 8 vCPUs (AMD EPYC, Intel Xeon).", "HSE06 band edges of the host in our DFT code, 2 runs (8 atoms): 14 to 26 s each on 16 vCPUs (AMD EPYC, Intel Xeon).", "HSE06 relaxation of the host's own cell in our DFT code (8 atoms): 22 s on 8 vCPUs (Intel Xeon).", "DD-RSH-CAM single point, with a search for lower states, in our DFT code, 2 runs (48 atoms): 115 to 219 s each on 8 vCPUs (AMD EPYC).", "DD-RSH-CAM relaxation, with a search for lower states, in our DFT code, 10 runs (48 atoms): 167 to 3,633 s each on 8 vCPUs (AMD EPYC, Intel Xeon).", "DD-RSH-CAM band edges of the host in our DFT code, 2 runs (8 atoms): 13 to 25 s each on 16 vCPUs (AMD EPYC, Intel Xeon).", "DD-RSH-CAM relaxation of the host's own cell in our DFT code (8 atoms): 57 s on 8 vCPUs (Intel Xeon).", "HSE06 single point of a reference in our DFT code, 2 runs (1 to 2 atoms): 24 to 35 s each on 8 vCPUs (AMD EPYC).", "r²SCAN+rVV10 single point, with a search for lower states, in our DFT code, 3 runs (48 atoms): 103 to 221 s each on 8 vCPUs (Intel Xeon).", "r²SCAN+rVV10 single point of a reference in our DFT code, 2 runs (1 to 2 atoms): 3 to 4 s each on 8 vCPUs (AMD EPYC)."]}